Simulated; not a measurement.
{"formula": "FeIrZn", "space_group": "Cmcm", "property": "altermagnetism and spin splitting", "method": {"name": "r²SCAN", "program": "dft", "known_error": "Its classing of a given order agreed with a second analysis for all 137 antiferromagnets in our tests, so it is as sure as the calculated order and structure."}, "notes": ["The values leave out spin–orbit coupling.", "The remaining notes are on the crystal's structure and ground state.", "r²SCAN puts the magnetic metals Cr, Fe and Co too low in energy beside many of their compounds, so one that has been made can seem unstable, most of all where that element is among its competing phases.", "r²SCAN can give a metal moments that are too large, or that the real one lacks, and can choose the wrong order."], "caution": "The crystal's structure or ground state is in some doubt; see the notes after the results.", "structure": {"cell": {"a": 2.802, "b": 13.387, "c": 4.252}, "sites": [["Fe", "4c", 0, 0.0581, 0.25], ["Ir", "4c", 0, 0.3959, 0.25], ["Zn", "4c", 0, 0.7262, 0.25]], "relaxed_in": "r²SCAN", "starting_structure": "a calculated one from the Alexandria database"}, "values": {"is_altermagnet": false, "largest_spin_moment_within_a_sphere_μB": 3.1}, "ground_state": {"method": "r²SCAN", "program": "dft", "energy_above_hull_meV_per_atom": 61, "magnetic_order": "antiferromagnetic"}, "notes_on_the_results": {"notes": ["In the calculated order, spins are opposed in all of the Fe–Fe pairs at 2.63 Å and in all at 2.80 Å. The real crystal's pattern can be another.", "It isn't an altermagnet, since a translation takes one spin's atoms to the other's, which makes the two spins' bands the same at every k-point. None of the orders that were searched is one.", "The remaining notes are on the crystal's structure and ground state.", "In its magnetic order, a distortion shifts atoms by up to 0.01 Å, which is averaged out in the structure that is given."]}}